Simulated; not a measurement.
{"formula": "TaRhPtCu", "space_group": "I-4m2", "property": "electric field gradients and quadrupole couplings", "method": {"name": "r²SCAN", "program": "dft", "known_error": "These runs use's own PAW data, which differ from the ground state's."}, "notes": ["The gradients are for atoms at rest. Vzz is the tensor's principal value of largest size. A coupling is the size of eQVzz/h, for the isotope's tabulated quadrupole moment Q (Stone, IAEA, INDC(NDS)-0833, 2021).", "Spin–orbit coupling is left out, which can move the gradients at and beside Ta and Pt. In our tests it moved some heavy elements' by next to nothing, and Bi's in Bi₂Se₃ by over half.", "We haven't compared a gradient at Pt with measurement, so the known error doesn't cover it."], "caution": "Some of these results are doubtful; see the notes after them.", "structure": {"cell": {"a": 3.941, "c": 7.43}, "sites": [["Ta", "2a", 0, 0, 0], ["Rh", "2c", 0, 0.5, 0.25], ["Pt", "2d", 0, 0.5, 0.75], ["Cu", "2b", 0, 0, 0.5]], "relaxed_in": "r²SCAN", "starting_structure": "a calculated one from the Alexandria database"}, "values": {"sites": {"Ta": {"Vzz_1e21_V_per_m2": -7.21, "asymmetry": 0.0, "isotope": "181Ta", "quadrupole_coupling_size_MHz": 553, "highest_NQR_line_MHz": 118}, "Rh": {"Vzz_1e21_V_per_m2": 1.31, "asymmetry": 0.0}, "Pt": {"Vzz_1e21_V_per_m2": 5.58, "asymmetry": 0.0, "Vzz_axis": "along c"}, "Cu": {"Vzz_1e21_V_per_m2": -3.06, "asymmetry": 0.0, "isotope": "63Cu", "quadrupole_coupling_size_MHz": 16.3, "highest_NQR_line_MHz": 8.13}}}, "ground_state": {"method": "r²SCAN", "program": "dft", "energy_above_hull_meV_per_atom": 0, "magnetic_order": "none"}, "notes_on_the_results": {"notes": ["By Löwdin's projections in the DFT code, Pt's d orbitals hold 8.89 electrons, and dxy + dx²−y² − (dxz + dyz)/2 − dz² is −0.01, with z along the axis of Vzz. These counts move charge from anions to cations, so they compare only between sites with like neighbours, and to about 0.03 electron. A positive imbalance makes Vzz more positive, but uneven p orbitals, which aren't counted, often outweigh it.", "The gradient at Pt is what is left of large parts that cancel.", "At Ta, Rh and Cu, a coarser mesh of k-points may change the gradient by up to a quarter, or by 0.04 × 10²¹ V/m² where it is small."]}, "run_times": {"this_property": ["r²SCAN single point with electric field gradients (4 atoms, 18,000 k-points): 6.5 min on 4 vCPUs (Intel Xeon).", "r²SCAN single point with electric field gradients on a coarser k-mesh as a check (4 atoms, 6,912 k-points): 2.4 min on 4 vCPUs (Intel Xeon).", "r²SCAN single point (4 atoms, 3,456 k-points): 37 s on 4 vCPUs (AMD EPYC).", "Together these used 38 vCPU-minutes."]}}